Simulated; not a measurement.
{"material": "amorphous SiO₂/largely crystalline HfO₂ with an oxide layer of 75% Mo and 25% V", "family": "dipole layers between amorphous silica and largely crystalline hafnia", "design": {"dopant": "V", "codopant": "Mo", "share": 75}, "added_cations_1e14_per_cm2": {"Mo": 5.44, "V": 1.81}, "method": "Learned potentials made this structure. NEP89 quenched the two films, and PET-MAD relaxed them, and then, with every mass set to 25 u, melted the middle of the stack at 5000 K, held it at 3200 K for 4.5 ps, cooled it to 1400 K in 9 ps and then to 100 K, and relaxed it. r²SCAN at 500 eV (PAW, Γ point, dipole correction) then relaxed it for up to 12 steps, towards 0.12 eV/Å. Atoms tagged 0 stayed where the potentials put them, and those tagged 2 moved as one body. The undoped stacks' and crystalline oxides' values were calculated beforehand in the DFT code, with the same PAW files. A threshold shift is the vacuum step of a blank, which is the same stack with a layer of HfO₂, less this stack's.", "check_against_measurements": "This method missed its check: for six elements, differences between mean shifts were 0.32 V off, where 0.25 was allowed and predicting no change gives 0.44. That supports a large change's direction, and not its size. The other quantities are unchecked. No measured shift was compared for Mo. No measured shift was compared for V.", "limits": "There is no silicon channel, gate metal or fixed charge, and the layer was put at the interface by hand. The potentials have no explicit long-range electrostatics. PET-MAD's energies favour large dipoles more than r²SCAN's do, so it probably exaggerates differences between layers. The slab's free faces can set its gap. The melt's height is fixed by an assumed volume for each oxide, which the added thickness mostly repeats.", "note": "This is one small glass. Its step scatters from glass to glass by 0.6 to 1.2 V, depending on the layer, so only the mean of many is a prediction. A state's shares are as the DFT code divides it among the atoms, and another division would give other shares.", "zero_of_the_shifts": "The blank only adds HfO₂ to HfO₂, which should shift nothing, yet its vacuum step lies 0.26 ± 0.05 V from that of the stack with no layer, for an unknown cause. So the zero of these shifts is unsure by about that much, and those from the blank were mostly more negative than the measured ones. This layer's mean shift is negative from the blank and positive from the stack with no layer, so the calculation doesn't show which way it moves a threshold.", "threshold_shift_of_all_cells_V": {"mean": -0.216, "standard_error": 0.086, "cells": 121, "mean_from_the_stack_with_no_layer": 0.033}, "r2SCAN": {"vacuum_step_hafnia_less_silica_eV": -0.684, "slab_gap_eV": 2.077, "highest_filled_state_shares": {"O": 0.95, "Si": 0.0, "Hf": 0.05, "Mo": 0.0, "V": 0.0}, "lowest_empty_state_shares": {"O": 0.27, "Si": 0.0, "Hf": 0.01, "Mo": 0.28, "V": 0.44}, "threshold_shift_V": 0.23, "largest_force_left_eV_per_angstrom": 0.093, "dopants": {"Mo": {"effective_coordination_number": 4.2, "oxygen_bond_angstrom": 1.801, "share_of_its_oxygens_on_Si": 0.12, "share_of_its_oxygens_on_Hf": 0.65}, "V": {"effective_coordination_number": 4.04, "oxygen_bond_angstrom": 1.762, "share_of_its_oxygens_on_Si": 0.0, "share_of_its_oxygens_on_Hf": 0.6}}, "Si_O_Si_bridges": 45, "oxygens_on_one_Si": 5, "O_O_bonds": 0}, "structure_from_the_learned_potentials": {"cell_angstrom": [10.5, 10.5, 31.0], "elements": "O O Si Si Si O O O Si O O Si O O Si O Si O Si Si O O O O O Si O Si O O O O Si O Si Si O O Si O O O O Si O O O O O O Si O O Si O O O O O O Si O Si O Si Si O O O Si Si O O O O O O O Hf O O Hf O Hf O Hf Hf O Hf O Hf Hf O O Hf O O O Hf O O O O O O Hf O O Hf O O Hf O O Hf O Hf O Hf O Hf Hf Hf O Hf O Hf O O O Hf O O O O O O O O O Hf O O Hf O O Mo O V O O O O O O O Mo O O O Mo Mo O Mo O O O Mo O V O O O O O", "tags": "1110001110011001101110100001111000000010001001111010111100111110101110002211112111212211122112112221222112211121111121111221221112121211221111121111111111111111111111111111111", "positions_angstrom": [[5.707, 9.162, 11.171], [9.748, 0.986, 10.387], [0.883, 6.652, 10.988], [5.177, 0.056, 6.97], [10.236, 8.836, 7.356], [8.065, 0.122, 8.67], [3.209, 3.241, 12.124], [1.416, 0.33, 11.608], [5.899, 10.434, 12.222], [1.141, 4.42, 7.75], [4.697, 5.555, 5.79], [1.738, 3.922, 12.341], [7.436, 0.376, 12.397], [2.021, 5.082, 5.385], [1.091, 3.98, 6.184], [1.49, 8.117, 11.275], [4.299, 8.663, 13.616], [6.965, 6.523, 6.933], [9.148, 10.134, 9.743], [4.861, 5.004, 9.618], [1.044, 6.374, 9.407], [5.476, 10.496, 8.533], [8.133, 6.876, 9.318], [4.266, 1.364, 6.571], [8.49, 2.088, 6.941], [3.159, 6.142, 5.916], [2.283, 10.496, 5.6], [3.636, 0.517, 9.102], [1.627, 5.424, 11.714], [0.681, 2.896, 11.62], [5.155, 6.513, 10.231], [9.384, 10.019, 6.56], [2.674, 8.983, 6.114], [4.204, 9.258, 6.691], [2.622, 1.268, 6.584], [8.585, 3.684, 6.597], [8.774, 4.814, 7.777], [2.877, 6.382, 7.503], [0.184, 1.36, 11.649], [6.706, 0.15, 6.364], [2.934, 7.616, 5.232], [1.292, 8.655, 6.945], [0.147, 6.719, 14.415], [8.154, 0.487, 7.091], [1.854, 2.555, 6.005], [8.627, 9.055, 10.835], [3.242, 4.816, 9.473], [3.906, 8.219, 15.109], [5.309, 3.844, 10.689], [9.471, 7.399, 7.164], [4.372, 2.595, 11.194], [7.084, 4.106, 6.006], [7.225, 7.076, 11.723], [8.5, 0.459, 13.596], [3.794, 1.925, 9.837], [4.8, 7.342, 12.774], [10.009, 3.853, 5.75], [5.543, 4.683, 8.153], [3.109, 9.349, 12.779], [9.809, 6.724, 11.392], [8.487, 7.435, 10.785], [1.367, 4.172, 13.881], [2.287, 9.505, 11.406], [2.164, 1.002, 8.143], [5.692, 7.511, 11.42], [2.068, 5.464, 8.566], [4.823, 9.44, 18.556], [3.179, 9.788, 10.057], [5.116, 1.324, 11.894], [8.352, 6.4, 7.796], [6.032, 5.204, 6.68], [10.206, 9.215, 8.937], [9.361, 3.301, 24.124], [1.855, 10.162, 23.505], [10.012, 1.731, 22.204], [10.211, 2.355, 15.147], [5.182, 9.191, 21.185], [2.287, 5.097, 21.757], [3.298, 8.562, 23.954], [4.62, 3.688, 21.012], [7.602, 4.455, 22.11], [8.643, 8.431, 20.21], [9.939, 8.645, 25.768], [5.81, 3.633, 22.695], [1.886, 1.567, 25.43], [3.066, 1.525, 23.767], [1.232, 5.204, 15.529], [10.133, 3.703, 19.955], [7.474, 6.316, 16.939], [4.115, 3.344, 23.92], [8.672, 1.382, 23.919], [0.672, 0.096, 21.786], [2.788, 8.115, 22.009], [6.796, 4.718, 24.664], [5.93, 10.37, 22.807], [2.092, 5.007, 18.514], [9.752, 6.995, 23.883], [7.198, 7.708, 25.695], [5.923, 6.582, 24.743], [10.459, 8.677, 21.35], [9.866, 10.137, 23.628], [1.49, 3.517, 23.63], [1.966, 8.613, 25.584], [6.903, 1.901, 23.05], [2.168, 3.093, 19.997], [0.612, 6.888, 25.344], [1.709, 6.777, 23.645], [2.057, 1.759, 22.024], [6.022, 7.362, 21.775], [7.263, 3.109, 19.932], [1.878, 4.992, 25.653], [3.585, 1.666, 20.481], [7.471, 9.964, 19.481], [2.72, 10.37, 20.607], [0.87, 3.3, 18.362], [7.622, 9.035, 22.022], [8.705, 5.205, 23.885], [1.685, 1.475, 17.798], [0.76, 3.415, 21.665], [0.354, 0.005, 16.417], [0.986, 6.892, 21.662], [3.009, 5.138, 23.944], [0.498, 3.35, 25.324], [3.878, 7.034, 17.864], [8.368, 8.505, 24.29], [9.881, 1.385, 25.612], [3.538, 8.592, 20.026], [10.13, 5.188, 22.074], [6.093, 7.877, 16.615], [7.365, 10.298, 24.288], [3.523, 5.146, 20.041], [9.902, 5.176, 25.665], [7.644, 6.746, 20.726], [5.382, 8.353, 23.506], [7.404, 6.844, 23.332], [5.008, 5.692, 22.88], [3.927, 6.728, 25.005], [4.293, 10.486, 24.192], [6.932, 10.457, 16.83], [9.93, 9.046, 18.604], [8.496, 4.906, 20.326], [4.656, 1.379, 22.12], [9.482, 2.432, 17.567], [0.673, 10.235, 25.218], [2.028, 6.996, 19.887], [4.861, 4.425, 18.521], [6.53, 9.349, 18.038], [9.848, 1.076, 12.994], [1.229, 1.6, 15.932], [8.44, 4.384, 15.717], [1.186, 7.206, 17.105], [10.006, 6.562, 19.72], [8.906, 9.427, 14.097], [5.001, 1.752, 18.972], [6.835, 2.718, 17.038], [0.323, 0.623, 19.797], [0.711, 10.193, 18.225], [7.596, 5.066, 18.45], [3.095, 5.765, 15.553], [5.706, 5.524, 16.159], [4.438, 6.808, 16.273], [9.179, 7.697, 14.724], [4.669, 6.757, 20.352], [6.099, 3.142, 18.606], [9.128, 7.653, 16.458], [7.797, 6.723, 14.479], [10.47, 5.071, 17.409], [8.638, 2.679, 16.016], [1.584, 3.395, 16.387], [0.814, 6.331, 18.408], [2.329, 1.187, 14.896], [7.608, 7.757, 18.436], [5.455, 9.805, 13.66], [2.162, 9.27, 18.393], [7.9, 1.417, 14.777]]}, "structure_after_r2SCAN": {"cell_angstrom": [10.5, 10.5, 31.0], "elements": "O O Si Si Si O O O Si O O Si O O Si O Si O Si Si O O O O O Si O Si O O O O Si O Si Si O O Si O O O O Si O O O O O O Si O O Si O O O O O O Si O Si O Si Si O O O Si Si O O O O O O O Hf O O Hf O Hf O Hf Hf O Hf O Hf Hf O O Hf O O O Hf O O O O O O Hf O O Hf O O Hf O O Hf O Hf O Hf O Hf Hf Hf O Hf O Hf O O O Hf O O O O O O O O O Hf O O Hf O O Mo O V O O O O O O O Mo O O O Mo Mo O Mo O O O Mo O V O O O O O", "tags": "1110001110011001101110100001111000000010001001111010111100111110101110002211112111212211122112112221222112211121111121111221221112121211221111121111111111111111111111111111111", "positions_angstrom": [[5.724, 9.129, 11.218], [9.736, 0.932, 10.464], [0.89, 6.578, 11.017], [5.177, 0.056, 6.97], [10.236, 8.836, 7.356], [8.065, 0.122, 8.67], [3.232, 3.183, 12.135], [1.428, 0.221, 11.628], [5.921, 10.39, 12.286], [1.141, 4.42, 7.75], [4.697, 5.555, 5.79], [1.752, 3.827, 12.398], [7.466, 0.265, 12.524], [2.021, 5.082, 5.385], [1.091, 3.98, 6.184], [1.561, 8.011, 11.302], [4.324, 8.58, 13.674], [6.965, 6.523, 6.933], [9.14, 10.116, 9.753], [4.862, 4.984, 9.624], [1.035, 6.334, 9.429], [5.476, 10.496, 8.533], [8.143, 6.851, 9.323], [4.266, 1.364, 6.571], [8.49, 2.088, 6.941], [3.159, 6.142, 5.916], [2.283, 10.496, 5.6], [3.634, 0.48, 9.12], [1.569, 5.313, 11.744], [0.682, 2.775, 11.748], [5.167, 6.486, 10.247], [9.384, 10.019, 6.56], [2.674, 8.983, 6.114], [4.204, 9.258, 6.691], [2.622, 1.268, 6.584], [8.585, 3.684, 6.597], [8.774, 4.814, 7.777], [2.877, 6.382, 7.503], [0.193, 1.239, 11.733], [6.706, 0.15, 6.364], [2.934, 7.616, 5.232], [1.292, 8.655, 6.945], [0.22, 6.536, 14.538], [8.154, 0.487, 7.091], [1.854, 2.555, 6.005], [8.613, 9.024, 10.825], [3.243, 4.812, 9.47], [4.03, 8.066, 15.171], [5.314, 3.814, 10.681], [9.471, 7.399, 7.164], [4.406, 2.553, 11.209], [7.084, 4.106, 6.006], [7.243, 7.035, 11.735], [8.554, 0.267, 13.707], [3.809, 1.875, 9.867], [4.839, 7.286, 12.801], [10.009, 3.853, 5.75], [5.543, 4.683, 8.153], [3.12, 9.253, 12.832], [9.818, 6.711, 11.411], [8.495, 7.406, 10.792], [1.463, 4.062, 13.955], [2.327, 9.416, 11.438], [2.164, 1.002, 8.143], [5.712, 7.476, 11.442], [2.068, 5.464, 8.566], [4.946, 9.189, 18.707], [3.196, 9.74, 10.073], [5.187, 1.301, 11.914], [8.352, 6.4, 7.796], [6.032, 5.204, 6.68], [10.206, 9.215, 8.937], [9.508, 3.046, 24.269], [2.002, 9.907, 23.65], [10.179, 1.475, 22.343], [10.315, 2.202, 15.235], [5.312, 8.942, 21.334], [2.429, 4.853, 21.882], [3.445, 8.307, 24.098], [4.762, 3.435, 21.153], [7.742, 4.192, 22.251], [8.77, 8.178, 20.348], [10.086, 8.391, 25.913], [5.952, 3.365, 22.846], [2.033, 1.312, 25.575], [3.214, 1.27, 23.912], [1.329, 5.018, 15.643], [10.288, 3.483, 20.09], [7.556, 6.067, 17.103], [4.262, 3.089, 24.065], [8.819, 1.128, 24.064], [0.839, -0.158, 21.917], [2.926, 7.859, 22.154], [6.943, 4.463, 24.809], [6.08, 10.115, 22.955], [2.22, 4.788, 18.644], [9.899, 6.741, 24.028], [7.345, 7.454, 25.84], [6.07, 6.327, 24.888], [10.606, 8.437, 21.48], [10.013, 9.882, 23.774], [1.637, 3.263, 23.775], [2.114, 8.358, 25.729], [7.05, 1.647, 23.202], [2.328, 2.847, 20.116], [0.759, 6.633, 25.488], [1.856, 6.522, 23.79], [2.218, 1.529, 22.165], [6.15, 7.101, 21.919], [7.429, 2.84, 20.074], [2.025, 4.738, 25.798], [3.74, 1.429, 20.634], [7.594, 9.707, 19.615], [2.87, 10.126, 20.779], [1.017, 3.08, 18.494], [7.754, 8.788, 22.154], [8.852, 4.95, 24.03], [1.802, 1.267, 17.885], [0.914, 3.168, 21.801], [0.462, -0.185, 16.522], [1.131, 6.642, 21.812], [3.156, 4.883, 24.089], [0.645, 3.095, 25.469], [3.98, 6.833, 17.932], [8.515, 8.25, 24.435], [10.028, 1.13, 25.757], [3.671, 8.359, 20.171], [10.279, 4.938, 22.226], [6.22, 7.684, 16.732], [7.512, 10.044, 24.433], [3.663, 4.898, 20.159], [10.049, 4.921, 25.81], [7.79, 6.487, 20.889], [5.529, 8.098, 23.651], [7.547, 6.597, 23.474], [5.153, 5.439, 23.026], [4.074, 6.474, 25.15], [4.44, 10.231, 24.336], [7.042, 10.254, 16.995], [10.039, 8.835, 18.732], [8.618, 4.646, 20.474], [4.808, 1.137, 22.274], [9.63, 2.214, 17.676], [0.82, 9.98, 25.363], [2.159, 6.762, 20.012], [4.995, 4.181, 18.662], [6.648, 9.11, 18.168], [9.898, 0.875, 13.083], [1.304, 1.413, 16.034], [8.524, 4.196, 15.894], [1.283, 7.019, 17.246], [10.136, 6.334, 19.858], [8.93, 9.226, 14.191], [5.16, 1.494, 19.128], [6.977, 2.471, 17.207], [0.504, 0.418, 19.923], [0.814, 9.989, 18.344], [7.688, 4.825, 18.608], [3.175, 5.617, 15.639], [5.8, 5.332, 16.266], [4.549, 6.636, 16.342], [9.225, 7.483, 14.807], [4.794, 6.511, 20.484], [6.238, 2.897, 18.77], [9.144, 7.399, 16.548], [7.877, 6.504, 14.467], [10.597, 4.875, 17.553], [8.752, 2.483, 16.152], [1.69, 3.209, 16.501], [0.939, 6.125, 18.55], [2.415, 1.02, 15.001], [7.697, 7.497, 18.597], [5.433, 9.766, 13.71], [2.271, 9.084, 18.543], [8.017, 1.215, 14.924]]}, "run_times": ["melt and quench of 2 cells with the learned potential PET-MAD, 64 runs (175 atoms): 3,344 to 6,126 s each on 4 vCPUs (AMD EPYC, Intel Xeon).", "r²SCAN relaxation, 128 runs (175 atoms): 108 to 1,922 s each on 16 vCPUs (AMD EPYC, Intel Xeon).", "HSE06 single point, 3 runs (175 atoms): 608 to 1,364 s each on 16 vCPUs (AMD EPYC, Intel Xeon)."]}